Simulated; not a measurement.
{"formula": "Co16Ni13", "space_group": "I-43m", "property": "magnetic ground state among collinear orders", "method": {"name": "r²SCAN", "program": "dft", "known_error": "On metals of V to Ni other than oxides and halides in our tests, it told rightly whether a magnet has a net moment or is an antiferromagnet in 82 of 96, made strong magnets' net moments 14% too large on average, and gave moments to 13 of 22 that have no magnetic order. Its competing phases and elements may have used any of our builds. Put on one zero, their energies agreed within 0.13 meV per atom in nine of ten, but about one magnetic run in fifty ended in another state."}, "notes": ["The moments are spins alone, and a site's is that within a sphere whose radius is about 0.4 of its atom's shortest bond.", "A label such as Co1 counts that element's sites, in the structure's order.", "Moments that are too large can reverse the polarisation's sign, as they do in iron.", "r²SCAN puts the magnetic metals Cr, Fe and Co too low in energy beside many of their compounds, so one that has been made can seem unstable, most of all where that element is among its competing phases.", "In our tests r²SCAN made most magnetic metals' net moments too large, a few by over half. A weak moment can be several times too large, and even a large one may not be real."], "caution": "Some of these results are doubtful; see the notes after them.", "structure": {"cell": {"a": 8.563}, "sites": [["Co", "8c", 0.1778, 0.1778, 0.1778], ["Co", "24g", 0.0909, 0.0909, 0.7191], ["Ni", "2a", 0, 0, 0], ["Ni", "24g", 0.1419, 0.1419, 0.4598]], "relaxed_in": "r²SCAN", "starting_structure": "a calculated one from the Open Quantum Materials Database"}, "values": {"magnetic_order": "ferromagnetic", "kind_of_order_is_decided_in_this_method": true, "net_moment_μB_per_formula_unit": 38.9, "magnetisation_T": 1.44, "site_moments_μB": {"Co1": 2.02, "Co2": 1.97, "Ni1": 0.66, "Ni2": 0.78}, "spin_polarisation_at_fermi_level_percent": -69, "list_of_orders": [{"order": "parallel spins", "energy_meV_per_magnetic_atom": 0}, {"order": "spins opposed in none of the Co2–Co2 pairs at 2.20 Å, all of the Co2–Ni2 pairs at 2.42 Å, none of the Co1–Ni2 pairs at 2.45 Å and none of the Co1–Co2 pairs at 2.57 Å (0.3 to 0.8 μB on Ni)", "energy_meV_per_magnetic_atom": 83}, {"order": "spins opposed in none of the Co2–Co2 pairs at 2.20 Å, none of the Co2–Ni2 pairs at 2.42 Å, all of the Co1–Ni2 pairs at 2.45 Å and all of the Co1–Co2 pairs at 2.57 Å", "energy_meV_per_magnetic_atom": 86}]}, "ground_state": {"method": "r²SCAN", "program": "dft", "energy_above_hull_meV_per_atom": 98}, "notes_on_the_results": {"notes": ["By their coarse meshes of k-points, the list's energies can be several meV off.", "The polarisation is averaged over about 0.1 eV, and is negative since it favours the minority spin.", "This is the lowest state found from 11 collinear starts. The list's distances and energies, per Co or Ni atom, are from rougher runs with fewer k-points, on the structure relaxed from parallel spins. With the two compared states relaxed and with the full k-points, the best other state lies 81 meV per Co or Ni atom higher. The list leaves out further states, from +122 up."]}}